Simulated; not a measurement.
{"formula": "Fr2NaCuF6", "space_group": "Fm-3m", "property": "magnetic ordering temperature, exchange couplings and magnons", "method": {"name": "r²SCAN fit to collinear orders' energies, with a classical Monte Carlo", "program": "The DFT code and UppASD 6.0.2", "known_error": "Our tests had too few crystals with such spins to give its error."}, "notes": ["These values belong to the calculated collinear order, which may well not be the real one, and another order would have others.", "The couplings are from the energies of collinear orders, with the relaxed crystal held. 10 runs were made, in cells of up to 40 atoms. The k-meshes have 16 to 36 points.", "The Curie–Weiss temperature is much rougher than an ordering temperature, and can have the wrong sign where couplings compete.", "With the same couplings, quantum spins S would have mean-field and Curie–Weiss temperatures (S + 1)/S times as large as these classical ones.", "The values leave out spin–orbit coupling.", "The remaining notes are on the crystal's structure and ground state.", "Nearly all the compounds of Fr from which the hull is built are copies of like elements' compounds, so a missing competing phase is likelier than usual.", "With spin–orbit coupling a gap in r²SCAN is usually too narrow, so it needn't be nearer the real one than the gap without.", "r²SCAN can choose the wrong magnetic order, or give one to a crystal that really has none."], "caution": "Some of these results are doubtful; see the notes after them.", "values": {"neel_temperature_K": null}, "structure": {"cell": {"a": 8.812}, "sites": [["Fr", "8c", 0.25, 0.25, 0.25], ["Na", "4a", 0, 0, 0], ["Cu", "4b", 0.5, 0.5, 0.5], ["F", "24e", 0.282, 0, 0]], "relaxed_in": "r²SCAN", "starting_structure": "a guess, made by putting other elements into another crystal's structure, with its cell estimated from like compounds, by learned potentials and a fit to DFT's volumes"}, "ground_state": {"method": "r²SCAN", "program": "dft", "energy_above_hull_meV_per_atom": 0, "magnetic_order": "antiferromagnetic"}, "notes_on_the_results": {"notes": ["This fit gave KCuF₃ five times its measured temperature, so with spins on Cu none of the figures below is given as a value.", "They are fitted to E = −Σ J e·e over pairs of unit vectors, so a positive J favours parallel spins. There are 2 couplings, out to 8.8 Å, which take in those of longer bonds. The fit misses the energies by 0.00 meV per spin, where those energies span 1.5 meV per spin. The spins are Cu 2.0 μB, by the orders' net moments.", "The chief couplings in meV, each with the first atom's number of such neighbours and how their spins lie: Cu–Cu −0.19 (12 at 6.23 Å, 67% opposed), −0.01 (6 at 8.81 Å, parallel).", "All of one atom's couplings add up to: Cu +0.71 meV. In such a sum each counts as positive where it favours this order. In the model, parallel spins lie 1.5 meV per spin above this order, with the structure held.", "Cooled in UppASD, the model ends in another collinear order, 0.02 meV per spin below this order. That gain is 4.6% of the cooled state's energy. In that state the Cu–Cu pairs at 6.23 Å that are opposed in this order have a mean cosine of −0.50, and the Cu–Cu pairs at 6.23 Å that are parallel in this order have a mean cosine of 0.00.", "In a classical Monte Carlo (UppASD) the cooled state orders at 1.0 K, against 2.9 K in mean field. That state isn't the collinear order that was calculated. The Curie–Weiss temperature is −9.0 K for these classical spins.", "The remaining notes are on the crystal's structure and ground state.", "Without a U, the gap in r²SCAN of a compound with moments on an open d shell can be several times too narrow."]}, "run_times": {"this_property": ["r²SCAN single point, 6 runs (spin-polarised): from 48 s (20 atoms, 32 k-points) to 2.6 min (40 atoms, 16 k-points) on 4 vCPUs (Intel Xeon), summing to 8.5 min.", "r²SCAN single point, 4 runs (40 atoms, spin-polarised): from 26 s (16 k-points) to 91 s (18 k-points) on 16 vCPUs (Intel Xeon), summing to 3.2 min.", "UppASD, classical Heisenberg Monte Carlo temperature scan with the model's ground state (2 spins and 18 couplings per cell, supercells of some thousands of spins): 25 s on 16 vCPUs (AMD EPYC).", "Together these used 92 vCPU-minutes."]}}